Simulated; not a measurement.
{"formula": "Sc2CoPt", "space_group": "P4/mmm", "property": "electric field gradients and quadrupole couplings", "method": {"name": "r²SCAN", "program": "dft", "known_error": "These runs use the DFT code's usual PAW data, as the ground state did."}, "notes": ["The gradients are for atoms at rest. Vzz is the tensor's principal value of largest size. A coupling is the size of eQVzz/h, for the isotope's tabulated quadrupole moment Q (Stone, IAEA, INDC(NDS)-0833, 2021).", "Spin–orbit coupling is left out, which can move the gradients at and beside Pt. In our tests it moved some heavy elements' by next to nothing, and Bi's in Bi₂Se₃ by over half.", "We haven't compared a gradient at Pt with measurement, so the known error doesn't cover it.", "The gradients are those of the magnetic state, whose order, uneven filling of the orbitals or slight distortion can give a site a gradient or an asymmetry that the structure's symmetry forbids. Where it makes a site's atoms differ, the largest is given. An NQR line leaves out the hyperfine field of that order, which would split it.", "The remaining notes are on the crystal's structure and ground state.", "r²SCAN can give a metal moments that are too large, or that the real one lacks, and can choose the wrong order."], "caution": "Some of these results are doubtful; see the notes after them.", "values": {"sites": {"Sc": {"Vzz_1e21_V_per_m2": 0.91, "asymmetry": 0.1, "isotope": "45Sc", "quadrupole_coupling_size_MHz": 4.82, "highest_NQR_line_MHz": 1.03}, "Co": {"Vzz_1e21_V_per_m2": -1.56, "asymmetry": 0.0, "isotope": "59Co", "quadrupole_coupling_size_MHz": 15.8, "highest_NQR_line_MHz": 3.39}, "Pt": {"Vzz_1e21_V_per_m2": 16.1, "asymmetry": 0.0, "Vzz_axis": "along c"}}}, "structure": {"cell": {"a": 4.524, "c": 3.285}, "sites": [["Sc", "2e", 0, 0.5, 0.5], ["Co", "1a", 0, 0, 0], ["Pt", "1c", 0.5, 0.5, 0]], "relaxed_in": "r²SCAN", "starting_structure": "a calculated one from the Alexandria database"}, "ground_state": {"method": "r²SCAN", "program": "dft", "energy_above_hull_meV_per_atom": 0, "magnetic_order": "ferromagnetic"}, "notes_on_the_results": {"notes": ["By Löwdin's projections in the DFT code, Pt's d orbitals hold 9.00 electrons, and dxy + dx²−y² − (dxz + dyz)/2 − dz² is −0.04, with z along the axis of Vzz. These counts move charge from anions to cations, so they compare only between sites with like neighbours, and to about 0.03 electron. A positive imbalance makes Vzz more positive, but uneven p orbitals, which aren't counted, often outweigh it.", "The gradient at Pt is what is left of large parts that cancel.", "At Sc and Co, a coarser mesh of k-points may change the gradient by up to a quarter, or by 0.04 × 10²¹ V/m² where it is small."]}, "run_times": {"this_property": ["r²SCAN single point with electric field gradients (4 atoms, 14,994 k-points, spin-polarised): 86 s on 16 vCPUs (Intel Xeon).", "r²SCAN single point with electric field gradients on a coarser k-mesh as a check (4 atoms, 5,508 k-points, spin-polarised): 65 s on 4 vCPUs (Intel Xeon).", "r²SCAN single point (4 atoms, 3,168 k-points, spin-polarised): 1.8 min on 4 vCPUs (Intel Xeon).", "Together these used 34 vCPU-minutes."]}}